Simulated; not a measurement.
{"formula": "HfNbCAs", "space_group": "P-6m2", "property": "orbital make-up of the electronic states", "method": {"name": "r²SCAN, with Löwdin's projections of the states", "program": "our DFT code", "known_error": "In our tests on 61 crystals, our DFT code and VASP agreed within 0.05 eV on a centre and 1 point on a share nine times in ten, but another choice of orbitals often changes a share by 10 to 60% of itself, and typically moves a centre by 0.1 eV, or by 0.3 for an early metal's d and 0.7 for a metal's p."}, "notes": ["Our DFT code projects the states on free atoms' orbitals, made orthogonal by Löwdin's method, and our own script averages over energy, so counts and shares are approximate.", "A shell's centre is the mean energy of the middle 80% of its filled states, over all its element's atoms, and its marks are the means around their 10% and 90% points. Its count includes its share of the bonds, so a formally empty shell has one too.", "Energies are from the Fermi level, and states are counted down to −17 eV. A shell may have gaps between its marks, so its centre is a mean and needn't be a level. Weight in a distant band can pull a mark far out, and the centre too.", "Densities of states are of both spins, and are converged to about 5%, except beside narrow peaks and in dips. Those at the Fermi level are averaged over about 0.1 eV, so beside a steep edge they take in its tail.", "The rest of the states lies in shells that aren't named, such as most elements' outer s, or in no orbital, as between the atoms. Most metals' empty p shells aren't projected on, so their neighbours' counts and shares take in part of that weight.", "These states are calculated without spin–orbit coupling, which would split Hf 5d."], "values": {"filled_shells": {"Hf 5d": {"electrons_per_atom": 3.0, "centre_eV": null, "lower_mark_eV": null, "upper_mark_eV": -0.8}, "Nb 4d": {"electrons_per_atom": 4.1, "centre_eV": -3.29, "lower_mark_eV": null, "upper_mark_eV": -0.7}, "C 2p": {"electrons_per_atom": 3.3, "centre_eV": -3.95, "lower_mark_eV": -5.7, "upper_mark_eV": -2.5}, "As 4s": {"electrons_per_atom": 1.5, "centre_eV": -11.52, "lower_mark_eV": -12.7, "upper_mark_eV": -8.5}, "As 4p": {"electrons_per_atom": 3.6, "centre_eV": -3.53, "lower_mark_eV": -5.8, "upper_mark_eV": -1.1}}, "states_at_the_fermi_level_per_eV_per_atom": 0.2, "mean_states_per_eV_per_atom_in_ranges_from_the_fermi_level": {"−1.5 to 0 eV": 0.4, "−0.3 to 0 eV": 0.19, "0 to 0.3 eV": 0.22, "0 to 1.5 eV": 0.32}, "shares_at_the_fermi_level_percent": {"Nb 4d": 63, "Hf 5d": 24, "As 4p": 6, "C 2p": 4, "As 4s": 1, "the rest": 2}, "states_at_the_fermi_level_per_eV_per_atom_of_its_element": {"Hf 5d": 0.19, "Nb 4d": 0.5, "C 2p": 0.034, "As 4s": 0.009, "As 4p": 0.046}}, "structure": {"cell": {"a": 3.378, "c": 12.129}, "sites": [["Hf", "2g", 0, 0, 0.3453], ["Nb", "2h", "1/3", "2/3", 0.1489], ["C", "2i", "2/3", "1/3", 0.2465], ["As", "1a", 0, 0, 0], ["As", "1d", "1/3", "2/3", 0.5]], "relaxed_in": "r²SCAN", "starting_structure": "a calculated one from the Open Quantum Materials Database"}, "ground_state": {"method": "r²SCAN", "program": "our DFT code", "energy_above_hull_meV_per_atom": 12, "magnetic_order": "none"}, "notes_on_the_results": {"notes": ["Part of Hf 5d lies far down, among the s bands, which pull its lower mark down to −10.0 eV, and can pull its centre too, which comes out at −3.69 eV, so neither is given as a value.", "Part of Nb 4d lies far down, among the s bands, which pull its lower mark down to −8.4 eV, so that isn't given as a value.", "Within 1.5 eV of the Fermi level the density of states, per eV and atom and averaged over about 0.1 eV, is highest (0.59) at −0.65 eV. It stays above half of that from −1.73 to −0.28 eV, which reaches beyond those 1.5 eV. Within 1.5 eV of the Fermi level it is lowest (0.16) at −0.10 eV.", "The remaining notes are on the crystal's structure and ground state.", "The crystal lies 12 meV per atom above another structure of this formula, one from OQMD in space group P-3m1."]}, "run_times": {"this_property": ["Our DFT code, r²SCAN single point with density of states (8 atoms, 432 k-points, 2,904-point k-mesh for the density of states): 1.9 min on 4 vCPUs (Intel Xeon)."]}}